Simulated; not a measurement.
{"formula": "Ca3CePu2N6", "space_group": "C2/m", "property": "effective masses", "method": {"name": "r²SCAN without spin–orbit coupling or phonons, as the bare bands' conductivity masses, averaged over each edge's carriers at 300 K", "program": "The DFT code and BoltzTraP2 26.3.1", "known_error": "We have no test on magnets or on bands as narrow as its electrons', whose masses depend strongly on the functional, and whose real carriers often hop as small polarons."}, "notes": ["A carrier's mass is the harmonic mean over directions.", "The distance to the next band is the least at one k-point, among the states within 0.1 eV of the edge.", "A density-of-states mass is that of one band with both spins which would hold as many carriers.", "The moments are held in their order, which a real crystal may have lost at 300 K. Another order, even of nearly the same energy, can halve or double a heavy mass.", "In reality an actinide's 5f bands are much changed by spin–orbit coupling and by correlation, which are left out, so the figures for any edge that is made of them are only a rough guide.", "Coordinates of k are in the reciprocal axes of the conventional cell.", "The remaining notes are on the crystal's structure and ground state.", "A partly filled 5f shell has several states in r²SCAN, and a calculation can end in one that is up to 0.1 eV per atom above the lowest, with another gap and another ranking of the magnetic orders.", "r²SCAN puts the filled 5f levels of plutonium too high and the empty ones too low, so the real gap may be much wider than r²SCAN's.", "r²SCAN can choose the wrong magnetic order, or give one to a crystal that really has none."], "caution": "Some of these results are doubtful; see the notes after them.", "structure": {"cell": {"a": 15.327, "b": 3.519, "c": 6.979, "beta": 102.68}, "sites": [["Ca", "2a", 0, 0, 0], ["Ca", "4i", 0.3336, 0, 0.6666], ["Ce", "2c", 0, 0, 0.5], ["Pu", "4i", 0.3331, 0, 0.1657], ["N", "4i", 0.1632, 0, 0.6056], ["N", "4i", 0.1728, 0, 0.063], ["N", "4i", 0.4935, 0, 0.2632]], "relaxed_in": "r²SCAN", "starting_structure": "a calculated one from the Alexandria database"}, "values": {"electron_mass_mₑ": 8.6, "electron_masses_by_direction_mₑ": {"along b": 5.2, "at 13° from the normal to the bc plane": 9.1, "at 13° from c": 22}, "electron_density_of_states_mass_mₑ": 7.9, "effective_density_of_conduction_states_at_300_K_per_cm3": 5.6e+20, "conduction_bottom_at": "near k = (0.07, 0.36, 0.2)", "distance_to_the_next_conduction_band_of_its_spin_eV": 0.0, "distance_to_the_conduction_bottom_of_the_other_spin_eV": 0.33, "hole_mass_mₑ": 1.4, "hole_masses_by_direction_mₑ": {"at 19° from [101]": 0.68, "along b": 1.7, "at 23° from [10−1]": 6.1}, "hole_density_of_states_mass_mₑ": 2.6, "effective_density_of_valence_states_at_300_K_per_cm3": 1.1e+20, "valence_top_at": "zone-boundary point k = (0.5, 0.5, 0)", "distance_to_the_next_valence_band_of_its_spin_eV": 0.15, "distance_to_the_valence_top_of_the_other_spin_eV": 1.17}, "ground_state": {"method": "r²SCAN", "program": "dft", "energy_above_hull_meV_per_atom": 0, "magnetic_order": "ferromagnetic"}, "notes_on_the_results": {"notes": ["HSE06 puts the conduction bottom at zone-boundary point k = (0.5, 0.5, 0), so the electrons' masses may differ from these.", "The gap of these bands, 0.43 eV, is well under HSE06's, 1.34, so their edges may be other states than the real ones, or have other shapes.", "The conduction band may be cerium's 4f, which r²SCAN misplaces.", "The remaining notes are on the crystal's structure and ground state.", "The ground state's moments on plutonium are the spins alone, without the orbital moments that spin–orbit coupling brings. The real moments on plutonium, and their order, may be quite different, or they may vanish."]}, "run_times": {"this_property": ["r²SCAN single point with band energies, 6 runs (12 atoms, 270 k-points, spin-polarised): from 35 s (bands at 320 k-points) to 3.1 min (bands at 265 k-points) on 16 vCPUs, summing to 10 min.", "BoltzTraP2, band interpolation and Boltzmann transport (12 atoms, 11 bands, 587 irreducible k-points): 12 s on 4 vCPUs (AMD EPYC).", "Together these used 2.8 vCPU-hours."]}}